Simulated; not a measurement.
{"formula": "TlBeF3", "space_group": "Pnma", "property": "effective masses", "method": {"name": "r²SCAN without spin–orbit coupling or phonons, as the bare bands' conductivity masses, averaged over each edge's carriers at 300 K", "program": "The DFT code and BoltzTraP2 26.3.1"}, "notes": ["A carrier's mass is the harmonic mean over directions.", "The distance to the next band is the least at one k-point, among the states within 0.1 eV of the edge.", "Spin–orbit coupling on its heavy atoms can change the masses markedly.", "Coordinates of k are in the reciprocal axes of the conventional cell.", "The remaining notes are on the crystal's structure and ground state.", "Without spin–orbit coupling, the gap in r²SCAN of a halide of Tl or Pb is typically about 10% too narrow.", "With spin–orbit coupling a gap in r²SCAN is usually too narrow, so it needn't be nearer the real one than the gap without."], "caution": "Some of these results are doubtful; see the notes after them.", "values": {"electron_mass_mₑ": 0.65, "electron_masses_by_direction_mₑ": {"along c": 0.5, "along a": 0.67, "along b": 0.92}, "electron_density_of_states_mass_mₑ": 1.1, "effective_density_of_conduction_states_at_300_K_per_cm3": 2.8e+19, "conduction_bottom_at": "zone-boundary point k = (0.5, 0, 0)", "distance_to_the_next_conduction_band_eV": 0.0, "hole_mass_mₑ": 5.5, "hole_masses_by_direction_mₑ": {"along a": 3.4, "along b": 6.6, "along c": 10}, "hole_density_of_states_mass_mₑ": 17, "effective_density_of_valence_states_at_300_K_per_cm3": 1.8e+21, "valence_top_at": "near k = (0.37, 0.48, 0)", "distance_to_the_next_valence_band_eV": 0.0}, "structure": {"cell": {"a": 4.628, "b": 5.846, "c": 11.444}, "sites": [["Tl", "4c", 0.2294, 0.25, 0.1098], ["Be", "4c", 0.3208, 0.25, 0.8283], ["F", "4c", 0.1519, 0.25, 0.7083], ["F", "8d", 0.242, 0.5344, 0.3983]], "relaxed_in": "r²SCAN", "starting_structure": "a calculated one from the Alexandria database"}, "ground_state": {"method": "r²SCAN", "program": "dft", "energy_above_hull_meV_per_atom": 0, "magnetic_order": "none"}, "notes_on_the_results": {"notes": ["Two bands meet at the conduction bottom, to within 5 meV.", "Two bands meet at the valence top, to within 5 meV."], "on_the_method": {"known_error": "We have no test on bands as narrow as its holes', whose masses depend strongly on the functional, and whose real carriers often hop as small polarons."}}, "run_times": {"this_property": ["r²SCAN single point with band energies, 6 runs (20 atoms, 36 k-points): from 9 s (bands at 42 k-points) to 22 s (bands at 256 k-points) on 16 vCPUs (Intel Xeon), summing to 93 s.", "r²SCAN single point with band energies (20 atoms, 36 k-points, bands at 2 k-points): 7 s on 4 vCPUs (AMD EPYC).", "BoltzTraP2, band interpolation and Boltzmann transport (20 atoms, 6 bands, 758 irreducible k-points): 16 s on 4 vCPUs (AMD EPYC).", "Together these used 26 vCPU-minutes."]}}